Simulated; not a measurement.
{"formula": "Hf2TeS6", "space_group": "C2/m", "property": "self-trapping of a carrier as a small polaron", "of": {"carrier": "hole"}, "method": {"name": "r²SCAN+rVV10 supercell at one k-point, searched from several distortions in PBEsol, with the carrier's self-interaction avoided by taking its energy from an orbital of the distorted, neutral cell and its forces from a run with a twentieth of it, and corrected for the cell's size", "program": "VASP 6.6.1, with our DFT code for the permittivities, and pydefect 0.10.1 for the correction", "known_error": "In 34 cases in oxides and halides, of which only three were free holes, it agreed with measurement on whether a carrier traps itself."}, "notes": ["A starting distortion around a single atom was calculated for S and Te, and for no other element.", "Only a few of the crystal's bonds and sites were distorted, so a trap elsewhere isn't ruled out.", "The values leave out spin–orbit coupling.", "The remaining notes are on the crystal's structure and ground state.", "The gap in r²SCAN+rVV10 is typically 20 to 30% too narrow, by our tests."], "structure": {"cell": {"a": 16.123, "b": 3.676, "c": 7.354, "beta": 102.36}, "sites": [["Hf", "4i", 0.3307, 0, 0.6625], ["Te", "2a", 0, 0, 0], ["S", "4i", 0.1673, 0, 0.0951], ["S", "4i", 0.1698, 0, 0.5785], ["S", "4i", 0.4932, 0, 0.7389]], "relaxed_in": "r²SCAN+rVV10", "starting_structure": "a calculated one from the Alexandria database"}, "values": {"trapping_energy_eV": 0.0}, "ground_state": {"method": "r²SCAN+rVV10", "program": "our DFT code", "energy_above_hull_meV_per_atom": 71, "magnetic_order": "none"}, "notes_on_the_results": {"notes": ["The supercell has 54 atoms, and its images lie 11.0 Å apart. In that cell, at one mean-value k-point, away from Γ, VASP relaxed seven starting distortions with PBEsol, and then with r²SCAN+rVV10 the two lowest that stayed localised and the likeliest that didn't. In r²SCAN+rVV10, at that k-point, the undistorted cell's highest filled orbital is 67% on S, 18% on Te and 15% on Hf, counting only what lies within spheres about the atoms.", "No self-trapped hole was found. Held on a pair of S that were 3.53 Å apart, it costs 0.44 eV more than a free hole at the valence-band top, and is on the verge of spreading out. So the trapping energy is given as 0. A large polaron, wider than the cell, isn't ruled out."]}, "run_times": {"this_property": ["Our DFT code, r²SCAN single point, 2 runs (9 atoms): 9 s (36 k-points) and 13 s (200 k-points) on 4 vCPUs (AMD EPYC).", "Our DFT code, r²SCAN single point with band energies, 3 runs (9 atoms, 36 k-points): from 11 s (bands at 25 k-points) to 22 s (bands at 110 k-points) on 4 vCPUs (AMD EPYC), summing to 48 s.", "Our DFT code, r²SCAN DFPT Γ-point phonons, permittivity and Born charges with their ground state (9 atoms, 80 k-points, further k-points of its own for the field's response): 38 s on 16 vCPUs (AMD EPYC).", "Our DFT code, r²SCAN DFPT Γ-point phonons with their ground state (9 atoms, 288 k-points): 74 s on 16 vCPUs (Intel Xeon).", "pydefect, finite-size charge corrections, 9 runs: 3 to 5 s each on 4 vCPUs (AMD EPYC), summing to 39 s."]}}